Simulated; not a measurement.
{"formula": "TiCoZn2", "space_group": "P2_1/m", "property": "orbital make-up of the electronic states", "method": {"name": "r²SCAN, with Löwdin's projections of the states", "program": "our DFT code", "known_error": "In our tests on 61 crystals, our DFT code and VASP agreed within 0.05 eV on a centre and 1 point on a share nine times in ten, but another choice of orbitals often changes a share by 10 to 60% of itself, and typically moves a centre by 0.1 eV, or by 0.3 for an early metal's d and 0.7 for a metal's p."}, "notes": ["Our DFT code projects the states on free atoms' orbitals, made orthogonal by Löwdin's method, and our own script averages over energy, so counts and shares are approximate.", "A shell's centre is the mean energy of the middle 80% of its filled states, over all its element's atoms, and its marks are the means around their 10% and 90% points. Its count includes its share of the bonds, so a formally empty shell has one too.", "In our tests against measurement (in arXiv:1505.05245 and arXiv:2007.11150), r²SCAN put the d states of Zn and Cd 1.6 to 3.2 eV too high.", "Energies are from the Fermi level, and states are counted down to −12 eV, or −17 for Ti 3d and Zn 3d. A shell may have gaps between its marks, so its centre is a mean and needn't be a level. Weight in a distant band can pull a mark far out, and the centre too.", "Densities of states are of both spins, and are converged to about 5%, except beside narrow peaks and in dips. Those at the Fermi level are averaged over about 0.1 eV, so beside a steep edge they take in its tail.", "The rest of the states lies in shells that aren't named, such as most elements' outer s, or in no orbital, as between the atoms. Most metals' empty p shells aren't projected on, so their neighbours' counts and shares take in part of that weight.", "The remaining notes are on the crystal's structure and ground state.", "r²SCAN puts the magnetic metals Cr, Fe and Co too low in energy beside many of their compounds, so one that has been made can seem unstable, most of all where that element is among its competing phases.", "r²SCAN can give a metal moments that are too large, or that the real one lacks, and can choose the wrong order."], "values": {"filled_shells": {"Ti 3d": {"electrons_per_atom": 3.2, "centre_eV": -1.78, "lower_mark_eV": -4.8, "upper_mark_eV": -0.3}, "Co 3d": {"electrons_per_atom": 7.9, "centre_eV": -2.27, "lower_mark_eV": -3.7, "upper_mark_eV": -1.0}, "Zn 3d": {"electrons_per_atom": 9.9, "centre_eV": -7.48, "lower_mark_eV": -8.0, "upper_mark_eV": -6.9}}, "states_at_the_fermi_level_per_eV_per_atom": 0.54, "mean_states_per_eV_per_atom_in_ranges_from_the_fermi_level": {"−1.5 to 0 eV": 0.71, "−0.3 to 0 eV": 0.51, "0 to 0.3 eV": 0.52, "0 to 1.5 eV": 0.69}, "shares_at_the_fermi_level_percent": {"Ti 3d": 51, "Co 3d": 27, "Zn 3d": 2, "the rest": 21}, "states_at_the_fermi_level_per_eV_per_atom_of_its_element": {"Ti 3d": 1.1, "Co 3d": 0.58, "Zn 3d": 0.017}}, "structure": {"cell": {"a": 5.276, "b": 4.18, "c": 5.369, "beta": 114.29}, "sites": [["Ti", "2e", 0.1395, 0.25, 0.3715], ["Co", "2e", 0.6502, 0.25, 0.361], ["Zn", "2e", 0.1945, 0.25, 0.8777], ["Zn", "2e", 0.6623, 0.25, 0.8394]], "relaxed_in": "r²SCAN", "starting_structure": "a calculated one from the Alexandria database"}, "ground_state": {"method": "r²SCAN", "program": "our DFT code", "energy_above_hull_meV_per_atom": 61, "magnetic_order": "antiferromagnetic"}, "notes_on_the_results": {"notes": ["Within 1.5 eV of the Fermi level the density of states, per eV and atom and averaged over about 0.1 eV, is highest (1.41) at the lower end of that range. Within 1.5 eV of the Fermi level it is lowest (0.44) at +0.50 eV."]}, "run_times": {"this_property": ["Our DFT code, r²SCAN single point with density of states (16 atoms, 252 k-points, 1,344-point k-mesh for the density of states, spin-polarised): 3.1 min on 16 vCPUs (Intel Xeon)."]}}